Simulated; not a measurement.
{"material": "amorphous Si₂₁As₁₃Se₆₆", "family": "infrared chalcogenide glasses", "design": {"base": "Se", "second": "Si", "second_percent": 21, "third": "As", "third_percent": 13, "fourth": null, "fourth_percent": 0}, "nominal_atomic_percent": {"As": 13.0, "Se": 66.0, "Si": 21.0}, "method": "One cell of this glass, which learned potentials quenched from the melt and DFT then relaxed. One cell's values scatter about the glass's. The melts were cooled under a load, which was chosen to bring six trial glasses near their measured densities. So fast a quench leaves more disorder than a real glass has, and the composition may really crystallise or unmix. VASP then calculated the cells in r²SCAN+rVV10 at one k-point, without spin. A cell counts as relaxed if no force is over 0.15 eV/Å. A learned potential proposes how the ions follow a strain or a field, and directions in which it slides are pinned. That can leave one cell's modulus a fifth too high. The moduli are Voigt's averages, an upper bound. Neighbours are counted within 0.4 Å of the sum of their covalent radii but not across four-membered rings, and their means are over the atoms. The mean bond length averages each kind of bond's median. The formation energy is from the elements' crystals and molecules, whose runs had their own cutoff and k-meshes, with no correction. The electrons' responses are plain r²SCAN's. The spectrum is of independent electrons on a finer mesh, with the empty bands raised by HSE06's shift. Tauc's line is fitted where α is 100,000 to 400,000 per cm. The index is at 1550 nm, from that spectrum alone. The index leaves out the defects' absorption, below the Tauc gap or under 0.25 eV in r²SCAN. A nearly gapless cell's index can be a fifth from the others'.", "check_against_measurements": {"summary": "Against measurements on chalcogenide films and glasses, this method's mean error, and its root-mean-square error in a change, were: density 3% low and 4% (32 cases, and 1 with no value); Young's modulus 14% low and 20% (32 cases); index 7% high and 11% (18 cases); dielectric constant κ 4% high and 24% (8 cases, and 2 with no value); Tauc gap 22% low and 29% (27 cases). Over amorphous materials of all sorts, they were 1% high and 2% for 50 bond lengths, and 1% high and 13% for 53 coordination numbers. Between like materials the Tauc gap did no better than predicting no change. There were too few cases to judge dielectric constant κ. No formation energy or thermal conductivity was compared.", "properties": {"density": {"bar": "met", "least_change_taken_as_resolved": "10%"}, "Young's modulus": {"bar": "missed, with an error in a change of 20%, against a bar of 13% and 44% for predicting no change", "least_change_taken_as_resolved": "22%"}, "refractive index": {"bar": "missed, with an error in a change of 11%, against a bar of 3.5% and 22% for predicting no change", "least_change_taken_as_resolved": "13%"}, "mean bond length": {"bar": "missed, with an error in a change of 2.7% among films, against a bar of 2% and 22% for predicting no change", "least_change_taken_as_resolved": "4%"}, "mean coordination number": {"bar": "missed, with an error in a change of 13% (15% among films), against a bar of 10% and 69% for predicting no change", "least_change_taken_as_resolved": "17%"}}, "failed": {"Tauc gap, between like materials": "an error in a change of 29%, against a bar of 9% and 24% for predicting no change"}}, "atoms_in_the_cell": {"As": 14, "Se": 67, "Si": 21}, "density_g_per_cm3": 3.65, "mean_coordination": 2.549, "mean_bond_length_angstrom": 2.334, "formation_energy_ev_per_atom": -0.27, "failures": ["It gave no elastic constants. They came out unstable, which this method's noise can cause."], "structure_from_the_learned_potential": {"cubic_cell_side_angstrom": 14.621, "positions_angstrom": {"As": [[9.74, 7.389, 3.163], [8.86, 0.056, 11.743], [5.72, 1.983, 7.647], [5.428, 3.794, 1.244], [8.558, 0.75, 3.38], [7.742, 4.562, 11.202], [5.855, 7.743, 7.014], [10.426, 13.315, 6.042], [3.331, 1.407, 2.403], [13.783, 14.615, 13.302], [7.158, 3.979, 7.232], [12.968, 6.555, 4.52], [6.699, 5.702, 4.231], [0.292, 3.777, 3.705]], "Se": [[1.974, 6.407, 14.231], [1.078, 2.626, 8.214], [13.79, 5.531, 2.508], [0.792, 11.613, 3.043], [2.129, 10.583, 11.307], [10.75, 5.671, 4.509], [10.723, 0.419, 4.348], [10.786, 10.584, 1.149], [8.404, 9.239, 12.012], [0.588, 7.58, 10.675], [4.384, 13.157, 13.206], [2.447, 0.686, 0.272], [13.13, 6.083, 13.241], [12.053, 14.51, 10.272], [5.655, 11.39, 10.482], [5.67, 11.307, 3.792], [14.446, 12.49, 14.184], [10.973, 7.166, 1.066], [8.129, 13.374, 2.043], [8.613, 1.932, 13.344], [12.3, 2.733, 12.152], [7.651, 3.573, 4.925], [9.411, 3.355, 7.82], [12.682, 0.303, 8.03], [8.015, 5.989, 2.246], [4.368, 6.824, 11.382], [12.716, 8.912, 3.961], [11.103, 8.089, 10.114], [4.797, 3.878, 13.522], [13.592, 5.842, 7.818], [5.591, 1.395, 1.499], [1.464, 5.124, 5.368], [7.14, 14.572, 5.182], [8.198, 12.746, 13.078], [3.324, 3.844, 2.402], [4.164, 3.13, 6.154], [4.317, 7.942, 5.15], [2.077, 8.123, 2.819], [13.692, 11.438, 9.149], [14.034, 0.332, 2.522], [9.799, 11.575, 9.222], [11.722, 11.198, 12.131], [3.082, 9.845, 5.848], [0.323, 3.373, 0.221], [1.163, 13.173, 6.58], [9.084, 2.81, 10.063], [1.481, 4.289, 11.466], [12.556, 12.253, 5.581], [2.912, 5.976, 8.251], [2.516, 10.318, 8.92], [5.232, 7.347, 0.431], [4.56, 13.061, 6.963], [14.04, 9.113, 0.348], [2.773, 10.182, 0.099], [11.456, 14.432, 14.04], [9.369, 5.636, 12.645], [12.688, 4.807, 9.742], [11.224, 3.46, 0.813], [6.69, 0.327, 10.78], [7.839, 6.335, 9.575], [7.856, 7.168, 5.741], [4.59, 2.875, 9.621], [11.696, 12.408, 2.346], [9.24, 11.435, 5.032], [2.744, 13.907, 9.988], [6.497, 10.035, 7.339], [13.289, 2.983, 5.352]], "Si": [[14.222, 5.62, 11.264], [0.225, 1.106, 0.529], [13.679, 12.917, 7.433], [9.215, 7.291, 11.107], [3.114, 3.689, 8.094], [2.372, 6.153, 10.487], [7.533, 12.592, 4.088], [4.093, 6.041, 13.522], [12.23, 8.938, 1.732], [1.135, 9.853, 1.665], [11.798, 12.245, 10.119], [6.275, 13.017, 11.928], [3.677, 12.218, 11.261], [12.912, 3.948, 13.986], [10.196, 10.04, 10.887], [3.075, 8.017, 0.764], [2.663, 12.529, 8.193], [10.838, 1.963, 13.749], [13.89, 12.776, 1.76], [5.008, 11.066, 5.972], [0.034, 4.083, 6.81]]}}, "structure_relaxed_by_dft": {"cubic_cell_side_angstrom": 14.663, "positions_angstrom": {"As": [[9.777, 7.298, 2.996], [8.887, 0.012, 12.054], [5.977, 2.177, 7.666], [5.385, 3.667, 1.121], [8.309, 0.935, 3.066], [7.661, 4.401, 11.305], [5.954, 7.628, 6.954], [10.379, 14.297, 5.979], [3.203, 1.21, 2.041], [13.408, 14.503, 13.37], [7.362, 4.19, 7.162], [13.023, 6.538, 4.469], [6.748, 5.68, 4.062], [0.42, 3.833, 3.639]], "Se": [[1.927, 6.369, 14.313], [1.288, 2.683, 8.166], [13.947, 5.583, 2.455], [0.997, 11.738, 3.022], [2.051, 10.637, 11.34], [10.831, 5.588, 4.327], [10.561, 0.915, 3.947], [10.884, 10.782, 1.308], [8.517, 9.145, 12.281], [0.489, 7.549, 10.719], [4.502, 13.022, 13.353], [2.285, 0.574, 14.548], [13.085, 5.975, 13.226], [11.36, 14.345, 9.563], [5.689, 11.232, 10.612], [6.017, 11.253, 4.015], [14.149, 12.421, 14.337], [11.044, 7.229, 0.906], [8.185, 13.359, 2.084], [8.422, 1.826, 13.692], [11.997, 2.518, 12.281], [7.809, 3.649, 4.873], [9.604, 3.652, 7.936], [13.576, 0.404, 9.154], [8.078, 5.889, 2.061], [4.293, 6.944, 11.444], [12.713, 8.888, 3.944], [11.065, 7.881, 10.251], [4.811, 3.93, 13.433], [13.602, 5.733, 7.859], [5.466, 1.256, 1.151], [1.555, 5.182, 5.328], [7.019, 0.224, 4.99], [8.302, 12.616, 13.178], [3.215, 3.641, 2.175], [4.397, 3.328, 6.17], [4.389, 7.977, 5.116], [2.124, 8.205, 2.856], [13.469, 11.399, 8.647], [14.16, 0.397, 2.459], [9.624, 11.263, 9.242], [11.857, 11.159, 11.939], [3.219, 9.873, 5.876], [0.193, 3.273, 0.047], [1.297, 13.407, 6.716], [8.858, 2.725, 9.932], [1.549, 4.296, 11.489], [12.738, 13.757, 5.643], [2.889, 6.101, 8.273], [2.514, 10.396, 8.98], [5.192, 7.303, 0.463], [4.713, 13.029, 7.106], [14.102, 9.128, 0.394], [2.745, 10.148, 0.039], [11.268, 14.428, 14.526], [9.306, 5.449, 12.778], [12.791, 4.622, 9.766], [11.184, 3.515, 0.916], [6.803, 0.11, 10.863], [7.665, 6.309, 9.838], [7.872, 7.216, 5.53], [4.763, 3.032, 9.622], [11.981, 12.121, 2.915], [9.424, 12.068, 5.453], [2.958, 13.933, 10.13], [6.542, 9.876, 7.55], [13.485, 2.991, 5.305]], "Si": [[14.266, 5.531, 11.295], [0.091, 1.004, 0.333], [13.85, 13.393, 7.612], [9.175, 7.166, 11.314], [3.28, 3.838, 8.094], [2.343, 6.202, 10.517], [7.665, 12.815, 4.232], [4.044, 6.065, 13.552], [12.235, 8.992, 1.704], [1.165, 9.918, 1.682], [11.661, 12.088, 9.85], [6.364, 12.863, 12.035], [3.741, 12.144, 11.39], [12.787, 3.848, 13.979], [10.225, 9.881, 10.977], [3.04, 8.001, 0.771], [2.763, 12.608, 8.302], [10.656, 1.905, 14.053], [13.95, 12.823, 1.911], [5.179, 11.027, 6.13], [0.152, 4.103, 6.78]]}}, "run_times": ["melt and quench on a learned NEP in LAMMPS, and an anneal on PET-MAD-S 1.6, 6 runs (98 to 102 atoms): 1,223 to 1,292 s each on 4 vCPUs (AMD EPYC).", "r²SCAN+rVV10 relaxation in VASP, 6 runs (98 to 102 atoms): 583 to 921 s each on 16 vCPUs (AMD EPYC, Intel Xeon).", "r²SCAN response to a field in VASP, 4 runs (98 to 102 atoms): 1,661 to 3,003 s each on 16 vCPUs (AMD EPYC, Intel Xeon).", "r²SCAN+rVV10 force constants in VASP, 4 runs (98 to 102 atoms): 415 to 853 s each on 16 vCPUs (AMD EPYC, Intel Xeon).", "r²SCAN+rVV10 elastic constants in VASP, 3 runs (98 to 102 atoms): 841 to 1,149 s each on 16 vCPUs (AMD EPYC).", "HSE06 levels in VASP, 4 runs (98 to 102 atoms): 137 to 297 s each on 16 vCPUs (AMD EPYC, Intel Xeon).", "r²SCAN optical spectrum in VASP, 4 runs (98 to 102 atoms): 418 to 819 s each on 16 vCPUs (AMD EPYC, Intel Xeon).", "r²SCAN+rVV10 elastic constants in VASP, with no result, 3 runs: 858 to 1,093 s each on 16 vCPUs (AMD EPYC, Intel Xeon)."]}